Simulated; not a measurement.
{"formula": "Ti2VIn", "space_group": "P4/mmm", "property": "optical response and colour of a metal", "method": {"name": "r²SCAN", "program": "dft", "known_error": "In our tests on 21 metals, its reflectance near 633 nm missed the measured one by 4 percentage points in the median, but by 19 to 28 in copper, TiN and AuAl₂, and in an earlier test by 38 in VN."}, "notes": ["The spectrum is that of independent particles, without local fields or spin–orbit coupling. The free electrons' damping isn't calculated, but taken as 0.1 eV. The transitions between bands are smeared by 0.1 eV, and their lifetimes, which would smooth peaks and dips, are left out.", "A reflectance is a flat surface's at normal incidence, and the colour is that of its mirror reflection in daylight. They and ε are means over polarisations. The film is free-standing and has that mean ε, and the sunlight is AM1.5G. The sphere is far smaller than the wavelength, and a value for a range is a mean over photon energy. The dip is the lowest clear local minimum from 390 to 750 nm, and its place is only rough.", "These are the figures of the magnetic order that is given, and can change much with that order. The plasma energy and colour can be far off if the moments are false.", "The lowest plasmon is taken as the first energy at which ε₁ rises through zero with an ε₂ under 2, or under 5 if that zero is sharp. The strongest peak of energy loss can lie far higher. Over 8 eV ε₁ often grazes zero, so the plasmon can be many eV wide, and another zero could have counted. Its energy hasn't been tested against measurement.", "The remaining notes are on the crystal's structure and ground state.", "r²SCAN can give a metal moments that are too large, or that the real one lacks, and can choose the wrong order."], "structure": {"cell": {"a": 3.295, "c": 6.407}, "sites": [["Ti", "2g", 0, 0, 0.2175], ["V", "1c", 0.5, 0.5, 0], ["In", "1d", 0.5, 0.5, 0.5]], "relaxed_in": "r²SCAN", "starting_structure": "a calculated one from the Open Quantum Materials Database"}, "values": {"unscreened_plasma_energy_of_free_electrons_eV": 2.63, "least_unscreened_plasma_energy_over_polarisations_eV": 1.15, "polarisation_of_plasmon_and_onset": "across c", "lowest_plasmon_eV": 14.43, "interband_onset_eV": null, "reflectance_percent": {"450 nm": 53, "550 nm": 53, "633 nm": 48, "650 nm": 48}, "permittivity_at_633_nm": {"ε1": 13, "ε2": 19}, "dip_in_reflectance": {"wavelength_nm": 690, "reflectance_percent": 48}, "interband_ε2": {"0.5 eV": 38, "0.75 eV": 32, "1 eV": 30, "1.25 eV": 25, "1.5 eV": 20, "2 eV": 20, "3 eV": 20, "5 eV": 8.5}, "colour_CIELAB": {"L*": 77, "a*": -3, "b*": -1, "C*": 3}, "sunlight_absorbed_by_an_opaque_piece_percent": 47, "daylight_through_a_10_nm_film_percent": 18, "width_of_hyperbolic_range_eV": 0.0, "absorption_of_a_small_sphere_in_water_um2_per_um3": {"400 to 700 nm": 10, "700 to 1350 nm": 4.7}, "mean_interband_ε2_from_800_to_2500_nm": 29}, "ground_state": {"method": "r²SCAN", "program": "dft", "energy_above_hull_meV_per_atom": 0, "magnetic_order": "antiferromagnetic"}, "notes_on_the_results": {"notes": ["The free electrons' plasma energy is 2.63 eV (3.1 across c and 1.2 along c). The plasmon is given for light polarised across c, where the crystal conducts best. That polarisation's ε₁ first rises through zero at 0.56 eV, but with an ε₂ of 42 that is too damped to count as a plasmon. The lowest zero that is sharp, or has little loss, is the plasmon at 14.43 eV.", "Up to 8 eV, the mean ε₂ of the transitions between bands has a local peak of 26 at 2.2 eV. For light polarised across c, the ε₂ of the transitions between bands is already over 1 at 0.3 eV, the lowest energy that is looked at, so no onset is given. A clear window, in which it stays under 1 just above the plasmon, is looked for only where the plasmon lies under 5 eV.", "At 633 nm, depending on the polarisation, it reflects 46% across c and 52% along c, a contrast of 6 points.", "The absorption of a small sphere of it in water has no strong, clear peak between 0.5 and 5 eV, but rises to 59 μm² per μm³ by 5 eV. The sphere's plasmon needs ε₁ near −3.5 and a small ε₂.", "From 3.04 eV to 3.62 eV, ε₁ is negative for one polarisation and positive for another, and that is the widest of several such stretches. But to count as hyperbolic it has to be larger in size than ε₂ in both, and no such range is 0.05 eV wide. Within that stretch it comes nearest at 3.50 eV, where ε is −3.0 + 17i across c and 4.0 + 22i along c."]}, "run_times": {"this_property": ["r²SCAN single point with independent-particle optics (8 atoms, 1,536 k-points, 72 empty bands, k·p interpolation between the k-points, spin-polarised): 13 min on 16 vCPUs (AMD EPYC)."]}}